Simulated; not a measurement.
{"formula": "Ta4W3Pt", "space_group": "Pmmm", "property": "plasma frequency and Fermi velocity", "method": {"name": "r²SCAN", "program": "The DFT code and BoltzTraP2 26.3.1", "known_error": "In our tests on 28 metals, its plasma frequencies missed the measured ones by 13% in the median and were mostly too high, most of all in the magnets Fe and FeSn, at 1.7 and 2.6 times the measured."}, "notes": ["BoltzTraP2 interpolated the bands from 1690 irreducible k-points. The sums over the Fermi surface are at 300 K, without spin–orbit coupling. The plasma frequency is Drude's, unscreened. All electrons are taken to have one mean free path λ, which isn't calculated. Correlations that make electrons heavier are left out."], "structure": {"cell": {"a": 3.266, "b": 4.553, "c": 9.01}, "sites": [["Ta", "1a", 0, 0, 0], ["Ta", "1c", 0, 0, 0.5], ["Ta", "2r", 0, 0.5, 0.2461], ["W", "1f", 0.5, 0.5, 0], ["W", "2s", 0.5, 0, 0.2558], ["Pt", "1h", 0.5, 0.5, 0.5]], "relaxed_in": "r²SCAN", "starting_structure": "a calculated one from the Alexandria database"}, "values": {"plasma_frequency_eV": 4.48, "rms_fermi_velocity_1e5_m_per_s": 4.99, "resistivity_times_mean_free_path_1e-16_ohm_m2": 13.3, "lowest_plasma_frequency_eV": 4.3, "highest_plasma_frequency_eV": 4.63, "resistivity_times_mean_free_path_along_best_axis_1e-16_ohm_m2": 11.8, "resistivity_times_mean_free_path_along_worst_axis_1e-16_ohm_m2": 15.0}, "ground_state": {"method": "r²SCAN", "program": "dft", "energy_above_hull_meV_per_atom": 50, "magnetic_order": "none"}, "notes_on_the_results": {"notes": ["The plasma frequency is 4.63 eV along a, 4.48 along c and 4.30 along b, with a root mean square of 4.48. On their own k-mesh, these sums have 0.52 states per eV and atom at the Fermi level.", "The resistivity times λ is 11.8 × 10⁻¹⁶ Ω m² along a, 13.4 along c and 15.0 along b, with a harmonic mean of 13.3."]}, "run_times": {"this_property": ["r²SCAN single point with band energies (8 atoms, 324 k-points, bands at 108 k-points): 19 s on 4 vCPUs (AMD EPYC).", "r²SCAN single point with band energies, 7 runs (8 atoms, 324 k-points): from 8 s (bands at 249 k-points) to 17 s (bands at 845 k-points) on 16 vCPUs (AMD EPYC), summing to 85 s.", "BoltzTraP2, band interpolation and Boltzmann transport, 4 runs (8 atoms): from 7 s (7 bands, 108 irreducible k-points) to 28 s (9 bands, 1,690 irreducible k-points) on 4 vCPUs (AMD EPYC), summing to 56 s.", "Together these used 28 vCPU-minutes."]}}